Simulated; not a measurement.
{"formula": "C7H11NO5", "space_group": "P-1", "property": "band gap", "method": {"name": "HSE06, without phonons or spin–orbit coupling, but for the values that name the coupling", "program": "dft", "known_error": ""}, "notes": ["HSE06's band edges were sought on its k-mesh, at points where the ground state's bands lie at or near their edges, and where its own levels pointed to a narrower gap. So a place that symmetry doesn't fix is usually taken from those bands, and is only rough.", "Coordinates of k are in the reciprocal axes of the conventional cell."], "values": {"band_gap_eV": 3.78, "gap_type": "indirect", "valence_top_at": "near k = (0.09, 0.11, −0.17)", "conduction_bottom_at": "zone-boundary point k = (0, 0.5, 0)", "least_direct_gap_eV": 3.82, "least_direct_gap_at": "zone-boundary point k = (0, 0, 0.5)", "band_gap_with_spin_orbit_eV": 3.78}, "structure": {"cell": {"a": 6.58, "b": 6.964, "c": 9.688, "alpha": 73.51, "beta": 80.11, "gamma": 73.94}, "sites": [["C", "2i", 0.0343, 0.2064, 0.0454], ["C", "2i", 0.1975, 0.7381, 0.8883], ["C", "2i", 0.2052, 0.0345, 0.6879], ["C", "2i", 0.2251, 0.1316, 0.541], ["C", "2i", 0.2544, 0.7114, 0.6386], ["C", "2i", 0.2623, 0.011, 0.4414], ["C", "2i", 0.2751, 0.8015, 0.4919], ["H", "2i", 0.1421, 0.5414, 0.1787], ["H", "2i", 0.174, 0.1193, 0.7702], ["H", "2i", 0.225, 0.3889, 0.3958], ["H", "2i", 0.2539, 0.5716, 0.908], ["H", "2i", 0.2647, 0.5487, 0.6838], ["H", "2i", 0.295, 0.7944, 0.9413], ["H", "2i", 0.2779, 0.0816, 0.3262], ["H", "2i", 0.3034, 0.706, 0.4167], ["H", "2i", 0.3618, 0.5642, 0.2038], ["H", "2i", 0.3519, 0.2503, 0.8795], ["H", "2i", 0.4074, 0.8813, 0.1316], ["O", "2i", 0.0708, 0.3118, 0.9181], ["O", "2i", 0.164, 0.0642, 0.1173], ["O", "2i", 0.2079, 0.3333, 0.5052], ["O", "2i", 0.269, 0.4671, 0.2303], ["O", "2i", 0.5038, 0.7475, 0.1668], ["N", "2i", 0.2229, 0.8301, 0.7324]], "relaxed_in": "r²SCAN+rVV10", "starting_structure": "a measured one from the Crystallography Open Database"}, "ground_state": {"method": "r²SCAN+rVV10", "program": "dft", "energy_above_hull_meV_per_atom": 162, "band_gap_eV": 2.93, "magnetic_order": "none"}, "notes_on_the_results": {"notes": ["Spin–orbit coupling doesn't change the gap in r²SCAN on this structure, and so is taken not to change HSE06's.", "The remaining notes are on the crystal's structure and ground state.", "Its volume ends 6% smaller than in the measured structure from which it began. The calculation leaves out thermal and zero-point expansion."]}, "run_times": {"this_property": ["HSE06 single point with band energies (48 atoms, 32 k-points, bands at 5 k-points): 26 s on 32 vCPUs (Intel Xeon).", "r²SCAN single point, 2 runs (48 atoms): 11 s (32 k-points) and 14 s (112 k-points) on 16 vCPUs (AMD EPYC).", "r²SCAN single point with band energies, 2 runs (48 atoms, 32 k-points): 10 s (bands at 45 k-points) and 23 s (bands at 116 k-points) on 16 vCPUs (AMD EPYC).", "r²SCAN+SOC single point with band energies (48 atoms, 32 k-points, with a search for the band edges over many further k-points): 22 s on 16 vCPUs (AMD EPYC).", "Together these used 35 vCPU-minutes.", "Of these, the runs added for a study of the band edges with spin–orbit coupling (methods run: r²SCAN, r²SCAN+SOC) used 21 vCPU-minutes.", "A calculation may also rest on runs that weren't added for it."]}}